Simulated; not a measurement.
{"formula": "BaGdCo2O5", "space_group": "P4/mmm", "property": "relaxed structure and formation energy", "method": {"name": "r²SCAN+U (U = 2.3 eV on Co)", "program": "dft", "known_error": "On oxides and halides with a U in our tests, it missed measured formation enthalpies by 0.03 eV per atom and volumes by 1% on average. Its competing phases and elements may have used any of our builds. Put on one zero, their energies agreed within 0.13 meV per atom in nine of ten, but about one magnetic run in fifty ended in another state."}, "notes": ["A learned potential took the relaxation's first steps, and DFT finished it. No distortion of lower symmetry was looked for, except any that an order of spins or orbitals brings, so the crystal may be unstable against one.", "The hull is built from a list of measured and predicted phases of these elements, in the same method. Most of those were relaxed by a learned potential and then loosely by DFT, which in a few left the potential's cell as it was.", "The energies of the metals with a U, and of O₂, F₂ and Cl₂, each have a shift that is fitted to measured formation enthalpies.", "The states at the Fermi level are averaged over about 0.1 eV.", "A label such as O1 counts that element's sites, in the structure's order.", "The formation energy is relative to bcc Ba, ferromagnetic hcp Gd, Co's fitted energy and O₂'s fitted energy.", "r²SCAN+U can choose the wrong magnetic order, or give one to a crystal that really has none."], "caution": "Some of these results are doubtful; see the notes after them.", "values": {"formation_energy_eV_per_atom": -2.349, "energy_above_hull_meV_per_atom": 27, "band_gap_eV": 0.0, "states_at_fermi_level_per_eV_per_atom": 0.1, "unenhanced_sommerfeld_coefficient_mJ_per_K2_per_mol_of_atoms": 0.24, "density_g_per_cm3": 7.11, "volume_Å3_per_atom": 12.78, "magnetic_order": "ferrimagnetic", "kind_of_order_is_decided_in_this_method": false, "net_moment_μB_per_formula_unit": 6.98, "dimensions_of_bonding": 3, "is_polar": false, "nearest_neighbours_Å": {"Co–O": 1.97, "Gd–O": 2.42, "Ba–O": 2.75}, "neighbours": {"Ba": "12 O (4 at 2.75 and 8 at 3.05 Å) [BaO₁₂ cuboctahedron]", "Gd": "8 O at 2.42 Å [GdO₈ cube]", "Co": "5 O (1 at 1.97 and 4 at 1.98 Å) [CoO₅ square pyramid]", "O1": "2 Co at 1.97 Å (180° apart) and 4 Ba at 2.75 Å", "O2": "2 Co at 1.98 Å (158° apart), 2 Gd at 2.42 Å and 2 Ba at 3.05 Å"}, "shortest_distances_of_other_pairs_Å": {"Gd–Co": 3.3, "Ba–Co": 3.39, "Co–Co": 3.64, "Ba–Gd": 3.79, "Ba–Ba": 3.9, "Gd–Gd": 3.9}, "lowest_mixture_of_other_formulas": [{"formula": "Ba5Gd8Co4O21", "space_group": "I4/m", "share_of_atoms": 0.528, "formation_energy_eV_per_atom": -3.068}, {"formula": "Co3O4", "space_group": "Fd-3m", "share_of_atoms": 0.292, "formation_energy_eV_per_atom": -1.309, "structure_is_from": "the Materials Project"}, {"formula": "Ba6Co5O13", "space_group": "C2", "share_of_atoms": 0.167, "formation_energy_eV_per_atom": -2.142, "structure_is_from": "our own calculations"}, {"formula": "CoO", "space_group": "P6_3mc", "share_of_atoms": 0.014, "formation_energy_eV_per_atom": -1.233, "structure_is_from": "the Materials Project"}], "energy_above_that_mixture_meV_per_atom": 27}, "structure": {"cell": {"a": 3.896, "c": 7.576}, "sites": [["Ba", "1a", 0, 0, 0], ["Gd", "1b", 0, 0, 0.5], ["Co", "2h", 0.5, 0.5, 0.2599], ["O", "1c", 0.5, 0.5, 0], ["O", "4i", 0, 0.5, 0.3097]], "relaxed_in": "r²SCAN+U (U = 2.3 eV on Co)", "before_relaxation": {"source": "a calculated one from the Materials Project", "space_group": "P4/mmm", "cell": {"a": 3.869, "c": 7.582}, "sites": [["Ba", "1a", 0, 0, 0], ["Gd", "1b", 0, 0, 0.5], ["Co", "2h", 0.5, 0.5, 0.2605], ["O", "1c", 0.5, 0.5, 0], ["O", "4i", 0, 0.5, 0.3076]]}}, "measured": ["The measured magnetic order of its Co atoms is antiferromagnetic, down to 2 K, by SQUID magnetometry, on a single crystal (Taskin et al., arXiv:cond-mat/0501706, 2005).", "A real order can be non-collinear, or repeat over a longer distance than any of the few arrangements that are calculated."], "notes_on_the_results": {"notes": ["Through its 12 O, Ba shares faces with 4 Ba, 2 Gd and 8 Co, and corners with 4 Ba and 8 Gd. Through its 8 O, Gd shares faces with 2 Ba, edges with 4 Gd and 8 Co, and corners with 8 Ba. Through its 5 O, Co shares faces with 4 Ba, edges with 4 Gd, and corners with 5 Co (Co–O–Co 158 to 180°).", "The CoO in the mixture lies 4 meV per atom below its usual form, which is in space group Fm-3m (COD 1533087).", "No other structure of this formula was found to lie lower.", "The relaxed crystal is itself among the listed phases, one from the Materials Project, and the Materials Project or the COD lists a sample in its space group.", "The magnetic order is undecided, since the lowest states are too close to rank with confidence.", "The magnetic order is in doubt, since the runs that ranked the orders may have filled the orbitals differently.", "Occupations of the d shells' natural orbitals, out of 1 for each spin, with U = 2.3 eV on Co: Co, majority 1.00, 0.99, 0.98 × 2, 0.84 and minority 0.99 × 2, 0.19, 0.16, 0.09.", "The electrons with a U may settle in several states, and this is the lowest that a search found in this cell. The orbitals with a U have less symmetry than the starting structure, and the atoms were free to follow.", "The crystal comes out as a metal with its U, which suits insulators: a U favours moments, and an order of charges or orbitals that would open a gap can be missed."]}, "run_times": {"relaxation_and_ground_state": ["r²SCAN+U single point, 2 runs (9 atoms, 72 k-points, spin-polarised): 16 s each on 4 vCPUs (AMD EPYC).", "r²SCAN+U search for the lowest filling of the orbitals, 3 runs (9 atoms, 32 k-points, spin-polarised, light settings): 11 s to 3.2 min each on 4 vCPUs (AMD EPYC), summing to 6.0 min.", "r²SCAN+U single point, 21 runs (spin-polarised): from 9 s (9 atoms, 48 k-points, light settings) to 97 s (18 atoms, 96 k-points, light settings) on 4 vCPUs (AMD EPYC), summing to 9.4 min.", "r²SCAN+U single point, 5 runs (18 atoms, spin-polarised): from 19 s (96 k-points, light settings) to 28 s (392 k-points) on 16 vCPUs (AMD EPYC), summing to 2.1 min.", "r²SCAN+U relaxation, 5 runs (spin-polarised): from 16 s (9 atoms, 384 k-points, 6 steps) to 39 s (9 atoms, 784 k-points, 5 steps) on 16 vCPUs (AMD EPYC), summing to 2.2 min.", "r²SCAN+U single point with band energies (9 atoms, 784 k-points, bands at 298 k-points, spin-polarised): 38 s on 16 vCPUs (AMD EPYC).", "Together these used 2.4 vCPU-hours."]}}